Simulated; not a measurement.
{"material": "Ir(111) on NiGe(111) (MnP structure)", "family": "metal films on ceramics with which they would react", "design": {"metal": "Ir(111)", "substrate": "NiGe(111)"}, "interface": "Ir(111) on NiGe(111) (MnP structure)", "metal_structure": "fcc", "model": "A clean film on a clean face, at 0 K. It is strained to a common cell with at least six of its atoms to a layer, and never to a smaller one or a multiple of that, even where the two lattices match, so it usually meets the face at many different sites. The work of adhesion is the work to part them, or twice the metal's surface energy if that is less. The contact angle follows from it by the Young–Dupré equation.", "method": "r²SCAN+rVV10 with PAW at 450 eV, in the DFT code. The learned potential PET-MAD searched for the face's reconstruction and the film's placing, and DFT relaxed the lowest that it found, with the ceramic's lower half held and the film's outer layers rigid. There is no dipole correction. Each material's crystal and surface energy, and an insulator's band edges, were calculated once beforehand, and aren't among this design's timed runs.", "check_against_measurements": {"summary": "This method failed its check. On 45 pairs that would react, changes in the work of adhesion were 1.3 J/m² from those of liquid drops, mostly read at second hand, where 0.45 was allowed and predicting none gives 0.94. Under half of the large changes had the right sign. The drops' works were divided by 0.78, for temperature. A real drop lies on the products of its reaction, while this film lies on the unreacted crystal. The angle was not scored, and the height and any barrier are unchecked.", "properties": {}}, "work_of_adhesion_J_per_m2": 3.65, "work_to_part_J_per_m2": 3.65, "work_to_part_before_sides_relax_J_per_m2": 3.95, "work_to_part_by_PET_MAD_J_per_m2": 2.99, "given_back_as_sides_relax_J_per_m2": {"film": 0.08, "ceramic": 0.22}, "contact_angle_degrees": 75, "metal_surface_energy_J_per_m2": 2.91, "ceramic_surface_energy_mean_of_both_faces_J_per_m2": 1.65, "first_layer_above_highest_ceramic_atom_angstrom": 1.99, "first_layer_to_nearest_ceramic_atom": {"Ir–Ge": {"least_angstrom": 2.42, "mean_angstrom": 2.52, "film_atoms": 20, "film_atoms_near_the_least": 19, "near_means_within_angstrom": 0.35}, "Ir–Ni": {"least_angstrom": 2.64, "mean_angstrom": 3.07, "film_atoms": 20, "film_atoms_near_the_least": 11, "near_means_within_angstrom": 0.35}}, "in_the_top_angstrom_of_a_cell_of_the_bare_face": "3 Ge", "area_angstrom2": 122.4, "film_principal_strains": [0.0109, -0.049], "angle_as_laid_between_film_shortest_in_plane_bond_and_face_shortest_repeat_degrees": 20.7, "k_mesh": [3, 2, 1], "crystals": ["NiGe is indexed in Pnma, with a = 5.301 Å, b = 3.433 Å, c = 5.782 Å, as DFT relaxed it. It started from the Crystallography Open Database's entry 9008935, which PET-MAD relaxed first."], "structure_relaxed_by_PET_MAD": {"cell_angstrom": [[-8.182, 6.46, 0.0], [-10.765, -6.46, 0.0], [0.0, 0.0, 28.615]], "elements": ["Ge", "Ge", "Ge", "Ni", "Ni", "Ni", "Ge", "Ge", "Ge", "Ge", "Ge", "Ge", "Ni", "Ni", "Ni", "Ge", "Ge", "Ge", "Ni", "Ni", "Ni", "Ni", "Ni", "Ni", "Ge", "Ge", "Ge", "Ni", "Ni", "Ni", "Ge", "Ge", "Ge", "Ge", "Ge", "Ge", "Ni", "Ni", "Ni", "Ge", "Ge", "Ge", "Ni", "Ni", "Ni", "Ni", "Ni", "Ni", "Ge", "Ge", "Ge", "Ni", "Ni", "Ni", "Ge", "Ge", "Ge", "Ge", "Ge", "Ge", "Ni", "Ni", "Ni", "Ge", "Ge", "Ge", "Ni", "Ni", "Ni", "Ni", "Ni", "Ni", "Ge", "Ge", "Ge", "Ni", "Ni", "Ni", "Ge", "Ge", "Ge", "Ge", "Ge", "Ge", "Ni", "Ni", "Ni", "Ge", "Ge", "Ge", "Ni", "Ni", "Ni", "Ni", "Ni", "Ni", "Ir", "Ir", "Ir", "Ir", "Ir", "Ir", "Ir", "Ir", "Ir", "Ir", "Ir", "Ir", "Ir", "Ir", "Ir", "Ir", "Ir", "Ir", "Ir", "Ir", "Ir", "Ir", "Ir", "Ir", "Ir", "Ir", "Ir", "Ir", "Ir", "Ir", "Ir", "Ir", "Ir", "Ir", "Ir", "Ir", "Ir", "Ir", "Ir", "Ir", "Ir", "Ir", "Ir", "Ir", "Ir", "Ir", "Ir", "Ir", "Ir", "Ir", "Ir", "Ir", "Ir", "Ir", "Ir", "Ir", "Ir", "Ir", "Ir", "Ir", "Ir", "Ir", "Ir", "Ir", "Ir", "Ir", "Ir", "Ir", "Ir", "Ir", "Ir", "Ir", "Ir", "Ir", "Ir", "Ir", "Ir", "Ir", "Ir", "Ir"], "positions_angstrom": [[-12.132, 2.986, 5.5], [-5.816, 2.986, 5.5], [-10.265, -3.475, 5.5], [-5.622, -1.825, 5.874], [-7.488, 4.635, 5.874], [-11.937, -1.825, 5.874], [-4.12, -0.046, 5.765], [-16.751, -0.046, 5.765], [-10.436, -0.046, 5.765], [-9.678, 5.435, 5.924], [-14.127, -1.025, 5.924], [-7.812, -1.025, 5.924], [-12.694, 0.759, 6.163], [-6.379, 0.759, 6.163], [-10.828, -5.702, 6.163], [-8.301, 2.28, 6.201], [-12.75, -4.18, 6.201], [-14.616, 2.28, 6.201], [-10.525, 1.978, 6.999], [-4.21, 1.978, 6.999], [-8.659, -4.482, 6.999], [-3.294, -1.88, 7.229], [-15.925, -1.88, 7.229], [-9.61, -1.88, 7.229], [-5.588, -2.216, 8.124], [-7.454, 4.244, 8.124], [-11.903, -2.216, 8.124], [-1.098, -0.646, 8.326], [-13.729, -0.646, 8.326], [-7.413, -0.646, 8.326], [-12.296, 1.18, 8.425], [-5.98, 1.18, 8.425], [-10.429, -5.28, 8.425], [-9.702, 0.144, 8.519], [-3.387, 0.144, 8.519], [-16.018, 0.144, 8.519], [-8.284, 1.981, 8.674], [-12.733, -4.479, 8.674], [-14.599, 1.981, 8.674], [-10.09, 3.539, 8.74], [-14.54, -2.922, 8.74], [-8.224, -2.922, 8.74], [-12.357, 3.192, 9.642], [-6.042, 3.192, 9.642], [-10.491, -3.268, 9.642], [-5.157, -0.655, 9.914], [-17.788, -0.655, 9.914], [-11.472, -0.655, 9.914], [-9.268, 5.413, 10.673], [-13.691, -0.981, 10.673], [-7.335, -1.042, 10.694], [-9.211, 0.421, 10.768], [-2.933, 0.415, 10.775], [-15.545, 0.457, 10.75], [-7.898, 2.376, 10.963], [-12.307, -4.143, 10.936], [-14.108, 2.316, 10.997], [-11.328, 1.296, 11.49], [-5.054, 1.343, 11.428], [-9.472, -5.154, 11.457], [-10.173, 3.264, 11.071], [-14.601, -3.178, 11.056], [-8.231, -3.236, 11.062], [-4.095, -1.877, 11.625], [-16.697, -1.865, 11.578], [-10.32, -1.875, 11.558], [-8.226, 4.21, 12.464], [-12.59, -2.249, 12.348], [-6.302, -2.3, 12.541], [-7.034, 0.676, 12.362], [-11.449, -5.902, 12.343], [-13.231, 0.584, 12.477], [-9.604, -0.036, 14.44], [-3.487, 0.199, 14.383], [-16.062, 0.058, 14.37], [-11.53, 1.444, 14.247], [-5.3, 1.641, 13.946], [-9.69, -4.941, 13.943], [-10.257, 3.462, 14.145], [-14.539, -2.926, 14.116], [-8.284, -3.037, 14.014], [-13.7, 2.331, 14.196], [-7.486, 2.43, 14.057], [-11.852, -4.12, 13.929], [-4.346, -2.094, 14.191], [-6.1, 4.293, 13.981], [-10.532, -2.211, 13.953], [-6.41, -0.577, 14.294], [-8.103, 5.77, 14.255], [-12.501, -0.856, 14.263], [-10.512, 5.349, 12.837], [-14.884, -1.095, 12.753], [-8.524, -1.124, 12.759], [-9.349, 1.708, 12.887], [-13.731, -4.694, 12.831], [-7.32, -4.772, 12.862], [-21.394, 4.162, 16.278], [-18.789, 5.112, 16.468], [-16.188, 6.125, 16.362], [-13.656, 7.109, 16.444], [-21.834, 1.594, 16.485], [-19.28, 2.557, 16.208], [-16.714, 3.533, 16.427], [-14.148, 4.503, 16.386], [-11.608, 5.448, 16.482], [-19.8, -0.03, 16.475], [-17.247, 0.968, 16.476], [-14.669, 1.923, 16.467], [-12.112, 2.883, 16.392], [-9.567, 3.849, 16.476], [-17.767, -1.651, 16.435], [-15.201, -0.654, 16.54], [-20.827, 6.76, 16.443], [-18.267, 7.738, 16.492], [-15.714, 8.706, 16.487], [-23.937, 3.194, 16.251], [-22.867, 4.354, 18.695], [-20.31, 5.33, 18.679], [-17.742, 6.304, 18.691], [-15.177, 7.275, 18.703], [-23.377, 1.797, 18.687], [-20.805, 2.766, 18.678], [-18.266, 3.723, 18.698], [-15.695, 4.689, 18.667], [-13.138, 5.662, 18.695], [-21.337, 0.173, 18.695], [-18.78, 1.148, 18.696], [-16.225, 2.11, 18.706], [-13.652, 3.076, 18.699], [-11.091, 4.04, 18.719], [-19.288, -1.444, 18.706], [-16.737, -0.482, 18.701], [-14.161, 0.493, 18.705], [-11.611, 1.464, 18.713], [-17.225, 8.888, 18.71], [-25.423, 3.4, 18.7], [-24.399, 4.557, 20.902], [-21.837, 5.526, 20.902], [-19.275, 6.495, 20.902], [-16.713, 7.464, 20.902], [-14.151, 8.433, 20.902], [-22.354, 2.942, 20.902], [-19.792, 3.911, 20.902], [-17.23, 4.88, 20.902], [-14.668, 5.849, 20.902], [-12.106, 6.818, 20.902], [-20.308, 1.327, 20.902], [-17.746, 2.296, 20.902], [-15.184, 3.265, 20.902], [-12.622, 4.234, 20.902], [-10.06, 5.203, 20.902], [-18.263, -0.288, 20.902], [-15.701, 0.681, 20.902], [-13.139, 1.65, 20.902], [-10.577, 2.619, 20.902], [-8.015, 3.588, 20.902], [-21.327, 4.126, 23.115], [-18.765, 5.095, 23.115], [-16.203, 6.064, 23.115], [-13.641, 7.033, 23.115], [-21.844, 1.542, 23.115], [-19.282, 2.511, 23.115], [-16.72, 3.48, 23.115], [-14.158, 4.449, 23.115], [-11.596, 5.418, 23.115], [-19.798, -0.073, 23.115], [-17.236, 0.896, 23.115], [-14.674, 1.865, 23.115], [-12.112, 2.834, 23.115], [-9.55, 3.803, 23.115], [-17.753, -1.688, 23.115], [-15.191, -0.719, 23.115], [-20.811, 6.71, 23.115], [-18.249, 7.679, 23.115], [-15.687, 8.648, 23.115], [-23.889, 3.157, 23.115]]}, "structure_relaxed_by_DFT": {"cell_angstrom": [[-8.182, 6.46, 0.0], [-10.765, -6.46, 0.0], [0.0, 0.0, 28.615]], "elements": ["Ge", "Ge", "Ge", "Ni", "Ni", "Ni", "Ge", "Ge", "Ge", "Ge", "Ge", "Ge", "Ni", "Ni", "Ni", "Ge", "Ge", "Ge", "Ni", "Ni", "Ni", "Ni", "Ni", "Ni", "Ge", "Ge", "Ge", "Ni", "Ni", "Ni", "Ge", "Ge", "Ge", "Ge", "Ge", "Ge", "Ni", "Ni", "Ni", "Ge", "Ge", "Ge", "Ni", "Ni", "Ni", "Ni", "Ni", "Ni", "Ge", "Ge", "Ge", "Ni", "Ni", "Ni", "Ge", "Ge", "Ge", "Ge", "Ge", "Ge", "Ni", "Ni", "Ni", "Ge", "Ge", "Ge", "Ni", "Ni", "Ni", "Ni", "Ni", "Ni", "Ge", "Ge", "Ge", "Ni", "Ni", "Ni", "Ge", "Ge", "Ge", "Ge", "Ge", "Ge", "Ni", "Ni", "Ni", "Ge", "Ge", "Ge", "Ni", "Ni", "Ni", "Ni", "Ni", "Ni", "Ir", "Ir", "Ir", "Ir", "Ir", "Ir", "Ir", "Ir", "Ir", "Ir", "Ir", "Ir", "Ir", "Ir", "Ir", "Ir", "Ir", "Ir", "Ir", "Ir", "Ir", "Ir", "Ir", "Ir", "Ir", "Ir", "Ir", "Ir", "Ir", "Ir", "Ir", "Ir", "Ir", "Ir", "Ir", "Ir", "Ir", "Ir", "Ir", "Ir", "Ir", "Ir", "Ir", "Ir", "Ir", "Ir", "Ir", "Ir", "Ir", "Ir", "Ir", "Ir", "Ir", "Ir", "Ir", "Ir", "Ir", "Ir", "Ir", "Ir", "Ir", "Ir", "Ir", "Ir", "Ir", "Ir", "Ir", "Ir", "Ir", "Ir", "Ir", "Ir", "Ir", "Ir", "Ir", "Ir", "Ir", "Ir", "Ir", "Ir"], "positions_angstrom": [[-12.132, 2.986, 5.5], [-5.816, 2.986, 5.5], [-10.265, -3.475, 5.5], [-5.622, -1.825, 5.874], [-7.488, 4.635, 5.874], [-11.937, -1.825, 5.874], [-4.12, -0.046, 5.765], [-16.751, -0.046, 5.765], [-10.436, -0.046, 5.765], [-9.678, 5.435, 5.924], [-14.127, -1.025, 5.924], [-7.812, -1.025, 5.924], [-12.694, 0.759, 6.163], [-6.379, 0.759, 6.163], [-10.828, -5.702, 6.163], [-8.301, 2.28, 6.201], [-12.75, -4.18, 6.201], [-14.616, 2.28, 6.201], [-10.525, 1.978, 6.999], [-4.21, 1.978, 6.999], [-8.659, -4.482, 6.999], [-3.294, -1.88, 7.229], [-15.925, -1.88, 7.229], [-9.61, -1.88, 7.229], [-5.588, -2.216, 8.124], [-7.454, 4.244, 8.124], [-11.903, -2.216, 8.124], [-1.098, -0.646, 8.326], [-13.729, -0.646, 8.326], [-7.413, -0.646, 8.326], [-12.296, 1.18, 8.425], [-5.98, 1.18, 8.425], [-10.429, -5.28, 8.425], [-9.702, 0.144, 8.519], [-3.387, 0.144, 8.519], [-16.018, 0.144, 8.519], [-8.284, 1.981, 8.674], [-12.733, -4.479, 8.674], [-14.599, 1.981, 8.674], [-10.09, 3.539, 8.74], [-14.54, -2.922, 8.74], [-8.224, -2.922, 8.74], [-12.357, 3.192, 9.642], [-6.042, 3.192, 9.642], [-10.491, -3.268, 9.642], [-5.157, -0.655, 9.914], [-17.788, -0.655, 9.914], [-11.472, -0.655, 9.914], [-9.27, 5.411, 10.662], [-13.699, -0.995, 10.668], [-7.34, -1.062, 10.672], [-9.193, 0.411, 10.756], [-2.925, 0.414, 10.784], [-15.55, 0.44, 10.753], [-7.893, 2.368, 10.955], [-12.298, -4.152, 10.943], [-14.105, 2.305, 10.988], [-11.338, 1.301, 11.441], [-5.068, 1.35, 11.414], [-9.51, -5.157, 11.436], [-10.185, 3.273, 11.077], [-14.607, -3.173, 11.064], [-8.253, -3.239, 11.074], [-4.122, -1.893, 11.614], [-16.696, -1.869, 11.573], [-10.359, -1.898, 11.552], [-8.23, 4.197, 12.435], [-12.617, -2.279, 12.357], [-6.317, -2.304, 12.518], [-7.04, 0.649, 12.339], [-11.484, -5.916, 12.357], [-13.23, 0.569, 12.43], [-9.611, -0.048, 14.383], [-3.519, 0.169, 14.303], [-16.095, 0.071, 14.317], [-11.534, 1.427, 14.192], [-5.302, 1.653, 13.92], [-9.72, -4.938, 13.913], [-10.262, 3.433, 14.101], [-14.547, -2.917, 14.137], [-8.296, -3.044, 13.948], [-13.69, 2.322, 14.151], [-7.48, 2.42, 13.981], [-11.881, -4.124, 13.954], [-4.341, -2.103, 14.162], [-6.101, 4.286, 13.962], [-10.534, -2.235, 13.926], [-6.423, -0.587, 14.26], [-8.123, 5.736, 14.221], [-12.504, -0.858, 14.222], [-10.518, 5.306, 12.783], [-14.884, -1.109, 12.744], [-8.55, -1.14, 12.703], [-9.357, 1.697, 12.833], [-13.745, -4.67, 12.819], [-7.316, -4.768, 12.828], [-21.375, 4.171, 16.253], [-18.779, 5.125, 16.415], [-16.197, 6.116, 16.317], [-13.652, 7.091, 16.383], [-21.829, 1.586, 16.396], [-19.267, 2.563, 16.249], [-16.71, 3.532, 16.38], [-14.15, 4.49, 16.347], [-11.593, 5.45, 16.416], [-19.802, -0.036, 16.421], [-17.244, 0.959, 16.421], [-14.675, 1.915, 16.396], [-12.112, 2.881, 16.37], [-9.556, 3.85, 16.404], [-17.77, -1.65, 16.388], [-15.199, -0.66, 16.463], [-20.824, 6.765, 16.396], [-18.268, 7.741, 16.43], [-15.714, 8.699, 16.421], [-23.94, 3.186, 16.289], [-22.867, 4.356, 18.615], [-20.311, 5.339, 18.615], [-17.738, 6.311, 18.622], [-15.179, 7.273, 18.626], [-23.383, 1.792, 18.607], [-20.81, 2.766, 18.6], [-18.263, 3.73, 18.618], [-15.692, 4.694, 18.6], [-13.139, 5.663, 18.621], [-21.344, 0.178, 18.616], [-18.778, 1.147, 18.622], [-16.221, 2.112, 18.633], [-13.655, 3.079, 18.624], [-11.088, 4.045, 18.641], [-19.29, -1.437, 18.633], [-16.731, -0.476, 18.63], [-14.168, 0.495, 18.634], [-11.61, 1.467, 18.632], [-17.224, 8.89, 18.635], [-25.43, 3.403, 18.623], [-24.4, 4.554, 20.838], [-21.838, 5.524, 20.838], [-19.276, 6.493, 20.838], [-16.714, 7.462, 20.838], [-14.152, 8.431, 20.838], [-22.354, 2.939, 20.838], [-19.792, 3.908, 20.838], [-17.23, 4.878, 20.838], [-14.668, 5.846, 20.838], [-12.106, 6.816, 20.838], [-20.309, 1.324, 20.838], [-17.747, 2.293, 20.838], [-15.185, 3.262, 20.838], [-12.623, 4.232, 20.838], [-10.061, 5.2, 20.838], [-18.263, -0.291, 20.838], [-15.701, 0.678, 20.838], [-13.139, 1.647, 20.838], [-10.577, 2.616, 20.838], [-8.015, 3.586, 20.838], [-21.328, 4.124, 23.052], [-18.766, 5.093, 23.052], [-16.204, 6.062, 23.052], [-13.642, 7.031, 23.052], [-21.845, 1.54, 23.052], [-19.283, 2.509, 23.052], [-16.721, 3.478, 23.052], [-14.159, 4.447, 23.052], [-11.597, 5.416, 23.052], [-19.799, -0.075, 23.052], [-17.237, 0.894, 23.052], [-14.675, 1.863, 23.052], [-12.113, 2.832, 23.052], [-9.551, 3.801, 23.052], [-17.754, -1.69, 23.052], [-15.192, -0.721, 23.052], [-20.812, 6.708, 23.052], [-18.25, 7.677, 23.052], [-15.688, 8.646, 23.052], [-23.89, 3.155, 23.052]]}, "notes_on_the_results": {"warnings": ["The ceramic itself would cleave for less than the work of adhesion, at 3.30 J/m².", "By PET-MAD's energies of known phases, these two would react, by 0.09 eV an atom. This is their contact before any new phase has grown."]}, "run_times": ["search of a film's placings with PET-MAD (176 atoms): 167 s on 16 vCPUs (Intel Xeon).", "r²SCAN+rVV10 relaxation of a slab, 5 runs (80 to 176 atoms): 53 to 2,485 s each on 16 vCPUs (Intel Xeon)."]}